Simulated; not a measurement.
{"material": "Zr₂Ga on SiGe(001)", "family": "metallic compounds on silicon and germanium", "design": {"semiconductor": "SiGe", "face": "(001)", "contact": "Zr2Ga"}, "name": "Zr₂Ga on SiGe(001)", "semiconductor": "SiGe", "semiconductor_face": "(001)", "contact": "Zr2Ga", "contact_structure": "relaxed from COD 1524521", "contact_space_group": "I4/mcm", "spin": "none, so any magnetic order is left out", "terminating_element": null, "segregated_element": null, "method": "Periodic cells of alternating semiconductor and contact, each with two interfaces and its own orientation of the contact, which takes the strain. The learned potential PET-MAD chose each cell's endings and arrangement. Our DFT code then relaxed all but the semiconductor's middle in r²SCAN (PAW, 480 eV). A barrier joins r²SCAN's Fermi level to the bulk's HSE06 band edges through the electrostatic potential in that middle, with spin–orbit coupling in the valence edge. It and the interface energy are means of the cell's two interfaces. The interface energy is against the bulk semiconductor and the strained contact, whose strain energy is the learned potential's, at the chemical potentials given, which are in the middle of any range that is left free, and against the pure element for any added atoms. That with no reservoir has each cell at the potentials that favour it least, of those that the two crystals allow. A relaxation has settled once its forces are under 0.12 eV/Å and the next step promises under 0.03 eV, or once they are under 0.35 eV/Å and two steps have gained under 0.03 eV.", "check_against_measurements": {"summary": "This method failed its comparison with measurements on such contacts. Against published barriers of 12 compound contacts on Si and Ge, half of them sputtered nitrides and most with one reading, it was 0.30 eV off (root mean square). The difference between two contacts was 0.36 eV off, which is worse than the 0.26 eV of predicting none, and had the right sign in only 7 of 18 pairs that differ by 0.2 eV or more. Three of the nitrides, including the worst miss, had an amorphous layer at the interface, which the calculation lacks, but it fails without them too. SiGe and interface energies are unchecked. So these values are this method's, and aren't known to be a real contact's.", "properties": {}}, "notes": ["every interface is clean and at 0 K; the search lets the outer 3 to 4 Å of each crystal mix, which for a reactive metal can take up most or all of the contact, as that may be only 11 Å thick", "the search is short and can miss the lowest arrangement, and the barriers have no image lowering or band bending", "the k-mesh is shifted to leave out the zone's centre, so states at a band's very edge aren't sampled; a negative barrier means that the Fermi level lies in the band, and its size is rough", "VASP supplied the band edges' small steps from the k-mesh to the true extrema, and the spin–orbit shift", "SiGe is an ordered crystal, which stands for the alloy with equal parts"], "caution": "Some of these results are doubtful; see the notes after them.", "electron_barrier_eV": 0.38, "hole_barrier_eV": 0.65, "hse06_band_gap_eV": 1.03, "interface_energy_J_per_m2": -0.17, "interface_energy_with_no_reservoir_J_per_m2": 0.17, "values_are": "means over the cells", "cells_without_a_result": 0, "barrier_standard_error_eV": 0.1, "barrier_standard_error_is": "from the 0.14 eV by which such a contact's cells usually scatter", "chemical_potentials_against_the_elements_eV": {"Si": 0.01, "Ge": 0.01, "Zr": -0.4, "Ga": -0.81}, "cells": [{"contact_face": "(110)", "contact_strains_percent": [1.5, -2.0], "area_angstrom2": 76.9, "formula": "Ga18Ge41Si46Zr44", "electron_barrier_eV": 0.35, "hole_barrier_eV": 0.68, "interface_energy_J_per_m2": -0.12, "rough_electron_barriers_at_the_semiconductors_upper_and_lower_faces_from_the_field_in_its_middle_eV": [0.23, 0.48], "depth_of_the_deepest_atom_whose_bonding_differs_from_the_bulks_angstrom": 4.2, "k_mesh": [6, 2, 1], "largest_force_eV_per_angstrom": 0.094, "relaxation_settled": true, "thickest_mixed_layer_angstrom": 3.4, "contact_atoms": 62, "contact_atoms_over_3.6_angstrom_from_the_semiconductors": 33, "structure_from_the_learned_potential": {"lattice_angstrom": [[3.921, 3.921, 0.0], [-11.762, 7.841, 0.0], [4.31, -4.207, 39.663]], "species": ["Ga", "Ga", "Ga", "Ga", "Ga", "Ga", "Zr", "Zr", "Zr", "Si", "Zr", "Zr", "Zr", "Zr", "Zr", "Ge", "Si", "Si", "Si", "Si", "Ge", "Zr", "Zr", "Ge", "Ge", "Ge", "Ge", "Si", "Si", "Si", "Si", "Si", "Ge", "Ge", "Ge", "Ge", "Ge", "Si", "Si", "Si", "Si", "Si", "Ge", "Ge", "Ge", "Ge", "Ge", "Si", "Si", "Si", "Si", "Si", "Ge", "Ge", "Ge", "Ge", "Ge", "Si", "Si", "Si", "Si", "Si", "Ge", "Ge", "Ge", "Ge", "Ge", "Si", "Si", "Si", "Si", "Si", "Ge", "Ge", "Ge", "Ge", "Ge", "Si", "Si", "Si", "Si", "Si", "Ge", "Ge", "Ge", "Ge", "Ge", "Si", "Si", "Si", "Si", "Si", "Ge", "Ge", "Ge", "Ge", "Zr", "Ge", "Zr", "Si", "Si", "Si", "Si", "Zr", "Zr", "Zr", "Zr", "Si", "Zr", "Si", "Zr", "Zr", "Zr", "Ga", "Ga", "Ga", "Ga", "Ga", "Ga", "Zr", "Zr", "Zr", "Zr", "Zr", "Zr", "Zr", "Zr", "Zr", "Zr", "Zr", "Zr", "Ga", "Ga", "Ga", "Ga", "Ga", "Ga", "Zr", "Zr", "Zr", "Zr", "Zr", "Zr", "Zr", "Zr", "Zr", "Zr", "Zr", "Zr"], "cartesian_positions_angstrom": [[-10.526, 8.59, -15.742], [-7.955, 7.862, -15.716], [-1.35, 1.412, -15.631], [-5.446, 7.181, -15.648], [-2.697, 6.596, -15.637], [-0.124, 6.029, -15.557], [-8.578, 10.577, -14.613], [-1.92, 4.002, -14.488], [-7.466, 5.218, -14.538], [-9.653, 6.901, -14.011], [-4.282, 5.828, -13.562], [1.033, 5.013, -13.34], [0.228, 1.693, -13.243], [-6.528, 8.278, -13.176], [-1.526, 6.909, -12.959], [-9.069, 8.99, -12.402], [-7.303, 10.845, -12.154], [-0.823, 3.807, -11.881], [-4.142, 7.924, -11.941], [-3.124, 4.015, -11.857], [-6.307, 5.643, -11.957], [-8.647, 6.532, -11.196], [2.043, 3.552, -10.973], [0.078, 5.876, -10.566], [-0.099, 1.758, -10.424], [-3.817, 5.976, -10.461], [-7.484, 9.163, -10.246], [-6.087, 5.935, -9.275], [-1.847, 5.952, -9.102], [-9.758, 9.693, -8.988], [-1.988, 1.972, -9.004], [-5.552, 9.729, -8.809], [-5.884, 4.008, -7.751], [-1.977, 3.986, -7.666], [1.927, 3.896, -7.627], [-5.849, 7.726, -7.61], [-9.806, 7.792, -7.534], [-0.032, 0.005, -6.225], [-3.88, 7.816, -6.262], [-7.804, 7.84, -6.217], [-0.036, 3.916, -6.248], [-3.953, 3.953, -6.284], [0.0, 1.96, -4.852], [-7.841, 5.881, -4.852], [-7.841, 9.802, -4.852], [0.0, 5.881, -4.852], [-3.921, 5.881, -4.852], [-5.881, 9.802, -3.465], [-1.96, 5.881, -3.465], [-5.881, 5.881, -3.465], [1.96, 1.96, -3.465], [-1.96, 1.96, -3.465], [-9.802, 7.841, -2.079], [-5.881, 3.921, -2.079], [-5.881, 7.841, -2.079], [1.96, 3.921, -2.079], [-1.96, 3.921, -2.079], [-3.921, 7.841, -0.693], [0.0, 3.921, -0.693], [-3.921, 3.921, -0.693], [-7.841, 7.841, -0.693], [0.0, 0.0, -0.693], [-7.841, 5.881, 0.693], [0.0, 5.881, 0.693], [-3.921, 5.881, 0.693], [-7.841, 9.802, 0.693], [0.0, 1.96, 0.693], [-1.96, 5.881, 2.079], [1.96, 1.96, 2.079], [-1.96, 1.96, 2.079], [-5.881, 5.881, 2.079], [-5.881, 9.802, 2.079], [-5.881, 3.921, 3.465], [1.96, 3.921, 3.465], [-1.96, 3.921, 3.465], [-5.881, 7.841, 3.465], [-9.802, 7.841, 3.465], [0.0, 3.921, 4.852], [-7.841, 7.841, 4.852], [0.0, 0.0, 4.852], [-3.921, 3.921, 4.852], [-3.921, 7.841, 4.852], [-0.018, 5.88, 6.173], [-7.798, 9.806, 6.276], [0.015, 1.944, 6.228], [-3.91, 5.899, 6.241], [-7.905, 5.862, 6.284], [-2.056, 1.912, 7.547], [-1.898, 5.953, 7.605], [-5.894, 5.804, 7.602], [-5.91, 9.804, 7.804], [-9.749, 9.688, 7.678], [-6.143, 7.731, 9.009], [-1.781, 4.078, 9.084], [-5.655, 3.88, 9.134], [1.843, 3.761, 9.194], [-0.215, 1.912, 9.292], [-9.876, 7.78, 9.293], [-3.841, 5.916, 9.646], [-7.765, 7.338, 10.817], [-1.359, 5.825, 11.059], [3.619, 3.578, 11.084], [-5.292, 7.359, 11.286], [-3.053, 3.484, 11.473], [-6.673, 4.448, 11.603], [-9.608, 9.115, 11.836], [0.767, 4.166, 11.818], [-0.841, 1.927, 11.861], [-6.076, 9.835, 11.95], [-4.385, 5.602, 12.725], [-6.93, 6.988, 13.461], [-1.732, 5.727, 13.652], [-0.359, 0.259, 13.796], [-1.032, 3.097, 14.231], [-4.877, 8.939, 14.323], [-7.607, 9.452, 14.333], [1.518, 2.391, 14.344], [-3.615, 3.71, 14.395], [-6.201, 4.441, 14.449], [-4.253, 6.386, 15.424], [0.93, 5.005, 15.304], [-9.558, 7.59, 15.294], [-7.338, 5.591, 16.806], [-2.065, 4.281, 16.769], [-8.647, 10.757, 16.779], [-1.223, 7.107, 16.77], [0.002, 1.848, 16.737], [-6.49, 8.378, 16.768], [-4.289, 6.339, 18.319], [0.916, 5.0, 18.265], [-9.522, 7.626, 18.274], [-6.244, 4.373, 19.196], [-1.028, 3.034, 19.174], [-7.551, 9.583, 19.192], [-4.943, 8.957, 19.225], [-3.628, 3.703, 19.187], [1.583, 2.393, 19.206], [-6.898, 6.988, 20.157], [-1.675, 5.661, 20.106], [-0.364, 0.431, 20.128], [-6.004, 10.155, 21.653], [-4.686, 4.904, 21.599], [0.468, 3.563, 21.63], [-3.888, 7.734, 21.611], [-2.592, 2.466, 21.574], [-9.066, 9.067, 21.629], [-6.87, 7.009, 23.148], [-1.72, 5.596, 23.101], [-0.419, 0.41, 23.079]]}, "structure_relaxed_in_r2scan": {"lattice_angstrom": [[3.921, 3.921, 0.0], [-11.762, 7.841, 0.0], [4.321, -4.165, 39.517]], "species": ["Ga", "Ga", "Ga", "Ga", "Ga", "Ga", "Zr", "Zr", "Zr", "Si", "Zr", "Zr", "Zr", "Zr", "Zr", "Ge", "Si", "Si", "Si", "Si", "Ge", "Zr", "Zr", "Ge", "Ge", "Ge", "Ge", "Si", "Si", "Si", "Si", "Si", "Ge", "Ge", "Ge", "Ge", "Ge", "Si", "Si", "Si", "Si", "Si", "Ge", "Ge", "Ge", "Ge", "Ge", "Si", "Si", "Si", "Si", "Si", "Ge", "Ge", "Ge", "Ge", "Ge", "Si", "Si", "Si", "Si", "Si", "Ge", "Ge", "Ge", "Ge", "Ge", "Si", "Si", "Si", "Si", "Si", "Ge", "Ge", "Ge", "Ge", "Ge", "Si", "Si", "Si", "Si", "Si", "Ge", "Ge", "Ge", "Ge", "Ge", "Si", "Si", "Si", "Si", "Si", "Ge", "Ge", "Ge", "Ge", "Zr", "Ge", "Zr", "Si", "Si", "Si", "Si", "Zr", "Zr", "Zr", "Zr", "Si", "Zr", "Si", "Zr", "Zr", "Zr", "Ga", "Ga", "Ga", "Ga", "Ga", "Ga", "Zr", "Zr", "Zr", "Zr", "Zr", "Zr", "Zr", "Zr", "Zr", "Zr", "Zr", "Zr", "Ga", "Ga", "Ga", "Ga", "Ga", "Ga", "Zr", "Zr", "Zr", "Zr", "Zr", "Zr", "Zr", "Zr", "Zr", "Zr", "Zr", "Zr"], "cartesian_positions_angstrom": [[-10.521, 8.57, -15.674], [-7.938, 7.854, -15.691], [-1.361, 1.41, -15.598], [-5.451, 7.16, -15.606], [-2.733, 6.533, -15.639], [-0.153, 5.995, -15.541], [-8.544, 10.591, -14.62], [-1.951, 3.977, -14.439], [-7.418, 5.167, -14.532], [-9.595, 6.815, -14.025], [-4.256, 5.811, -13.487], [1.0, 5.011, -13.301], [0.202, 1.736, -13.218], [-6.541, 8.278, -13.173], [-1.506, 6.977, -13.077], [-9.088, 9.016, -12.453], [-7.324, 10.887, -12.154], [-0.834, 3.76, -11.812], [-4.157, 7.942, -11.903], [-3.135, 3.988, -11.78], [-6.323, 5.692, -11.912], [-8.68, 6.556, -11.205], [2.058, 3.572, -10.94], [0.07, 5.851, -10.559], [-0.085, 1.776, -10.385], [-3.792, 5.994, -10.427], [-7.519, 9.173, -10.284], [-6.018, 5.932, -9.276], [-1.84, 5.956, -9.073], [-9.77, 9.699, -8.968], [-1.99, 1.965, -8.978], [-5.59, 9.724, -8.823], [-5.867, 4.016, -7.733], [-1.976, 3.981, -7.655], [1.928, 3.887, -7.616], [-5.856, 7.727, -7.614], [-9.814, 7.783, -7.549], [-0.032, 0.005, -6.222], [-3.879, 7.818, -6.259], [-7.815, 7.84, -6.223], [-0.03, 3.914, -6.241], [-3.943, 3.953, -6.27], [0.0, 1.96, -4.852], [-7.841, 5.881, -4.852], [-7.841, 9.802, -4.852], [0.0, 5.881, -4.852], [-3.921, 5.881, -4.852], [-5.881, 9.802, -3.465], [-1.96, 5.881, -3.465], [-5.881, 5.881, -3.465], [1.96, 1.96, -3.465], [-1.96, 1.96, -3.465], [-9.802, 7.841, -2.079], [-5.881, 3.921, -2.079], [-5.881, 7.841, -2.079], [1.96, 3.921, -2.079], [-1.96, 3.921, -2.079], [-3.921, 7.841, -0.693], [0.0, 3.921, -0.693], [-3.921, 3.921, -0.693], [-7.841, 7.841, -0.693], [0.0, 0.0, -0.693], [-7.841, 5.881, 0.693], [0.0, 5.881, 0.693], [-3.921, 5.881, 0.693], [-7.841, 9.802, 0.693], [0.0, 1.96, 0.693], [-1.96, 5.881, 2.079], [1.96, 1.96, 2.079], [-1.96, 1.96, 2.079], [-5.881, 5.881, 2.079], [-5.881, 9.802, 2.079], [-5.881, 3.921, 3.465], [1.96, 3.921, 3.465], [-1.96, 3.921, 3.465], [-5.881, 7.841, 3.465], [-9.802, 7.841, 3.465], [0.0, 3.921, 4.852], [-7.841, 7.841, 4.852], [0.0, 0.0, 4.852], [-3.921, 3.921, 4.852], [-3.921, 7.841, 4.852], [-0.015, 5.876, 6.193], [-7.781, 9.813, 6.273], [0.023, 1.949, 6.224], [-3.912, 5.904, 6.23], [-7.912, 5.867, 6.281], [-2.017, 1.851, 7.539], [-1.904, 5.94, 7.604], [-5.9, 5.818, 7.578], [-5.912, 9.812, 7.825], [-9.74, 9.735, 7.662], [-6.169, 7.725, 9.011], [-1.827, 4.087, 9.12], [-5.693, 3.872, 9.147], [1.863, 3.804, 9.24], [-0.21, 1.995, 9.338], [-9.789, 7.848, 9.279], [-3.9, 5.906, 9.615], [-7.753, 7.4, 10.845], [-1.475, 5.795, 11.134], [3.618, 3.587, 11.051], [-5.29, 7.326, 11.298], [-3.144, 3.445, 11.446], [-6.661, 4.455, 11.602], [-9.63, 9.087, 11.849], [0.704, 4.115, 11.913], [-0.932, 1.897, 11.905], [-6.08, 9.849, 11.972], [-4.36, 5.58, 12.729], [-6.914, 6.976, 13.467], [-1.711, 5.71, 13.741], [-0.349, 0.232, 13.781], [-0.998, 3.069, 14.272], [-4.86, 8.917, 14.277], [-7.612, 9.44, 14.336], [1.533, 2.367, 14.372], [-3.592, 3.696, 14.402], [-6.197, 4.44, 14.474], [-4.244, 6.376, 15.433], [0.949, 4.994, 15.302], [-9.537, 7.578, 15.283], [-7.346, 5.586, 16.788], [-2.08, 4.285, 16.773], [-8.654, 10.746, 16.773], [-1.208, 7.109, 16.778], [0.027, 1.813, 16.753], [-6.453, 8.37, 16.757], [-4.283, 6.341, 18.279], [0.921, 5.007, 18.246], [-9.499, 7.623, 18.242], [-6.243, 4.379, 19.158], [-1.029, 3.03, 19.127], [-7.545, 9.576, 19.148], [-4.948, 8.95, 19.191], [-3.626, 3.71, 19.166], [1.572, 2.38, 19.164], [-6.896, 6.976, 20.12], [-1.665, 5.66, 20.049], [-0.381, 0.414, 20.07], [-6.031, 10.153, 21.575], [-4.706, 4.918, 21.534], [0.468, 3.561, 21.539], [-3.861, 7.745, 21.537], [-2.571, 2.447, 21.497], [-9.072, 9.046, 21.541], [-6.86, 7.038, 23.112], [-1.7, 5.617, 22.966], [-0.423, 0.422, 23.024]]}}, {"contact_face": "(110)", "contact_strains_percent": [2.1, -2.5], "area_angstrom2": 76.9, "formula": "Ga18Ge40Si44Zr44", "electron_barrier_eV": 0.41, "hole_barrier_eV": 0.62, "interface_energy_J_per_m2": -0.22, "rough_electron_barriers_at_the_semiconductors_upper_and_lower_faces_from_the_field_in_its_middle_eV": [0.36, 0.47], "depth_of_the_deepest_atom_whose_bonding_differs_from_the_bulks_angstrom": 4.2, "k_mesh": [6, 2, 1], "largest_force_eV_per_angstrom": 0.083, "relaxation_settled": true, "thickest_mixed_layer_angstrom": 3.1, "contact_atoms": 62, "contact_atoms_over_3.6_angstrom_from_the_semiconductors": 34, "structure_from_the_learned_potential": {"lattice_angstrom": [[3.921, 3.921, 0.0], [-11.762, 7.841, 0.0], [-0.608, -1.794, 39.201]], "species": ["Ga", "Ga", "Ga", "Ga", "Ga", "Ga", "Zr", "Zr", "Zr", "Si", "Ge", "Zr", "Zr", "Zr", "Zr", "Si", "Si", "Si", "Zr", "Zr", "Zr", "Si", "Ge", "Ge", "Ge", "Ge", "Si", "Si", "Si", "Si", "Si", "Ge", "Ge", "Ge", "Ge", "Ge", "Si", "Si", "Si", "Si", "Si", "Ge", "Ge", "Ge", "Ge", "Ge", "Si", "Si", "Si", "Si", "Si", "Ge", "Ge", "Ge", "Ge", "Ge", "Si", "Si", "Si", "Si", "Si", "Ge", "Ge", "Ge", "Ge", "Ge", "Si", "Si", "Si", "Si", "Si", "Ge", "Ge", "Ge", "Ge", "Ge", "Si", "Si", "Si", "Si", "Si", "Ge", "Ge", "Ge", "Ge", "Ge", "Si", "Si", "Si", "Si", "Si", "Ge", "Ge", "Ge", "Ge", "Zr", "Zr", "Ge", "Si", "Si", "Si", "Zr", "Zr", "Zr", "Zr", "Zr", "Si", "Zr", "Zr", "Zr", "Ga", "Ga", "Ga", "Ga", "Ga", "Ga", "Zr", "Zr", "Zr", "Zr", "Zr", "Zr", "Zr", "Zr", "Zr", "Zr", "Zr", "Zr", "Ga", "Ga", "Ga", "Ga", "Ga", "Ga", "Zr", "Zr", "Zr", "Zr", "Zr", "Zr", "Zr", "Zr", "Zr", "Zr", "Zr", "Zr"], "cartesian_positions_angstrom": [[-10.797, 8.06, -15.931], [-8.838, 10.043, -15.929], [-5.701, 6.732, -15.497], [-7.682, 4.79, -15.447], [-2.248, 3.465, -15.337], [-0.267, 5.417, -15.349], [-5.048, 4.104, -14.463], [0.471, 2.715, -14.571], [-6.415, 9.486, -14.551], [-0.578, -0.067, -13.965], [-9.151, 8.387, -13.901], [-4.178, 6.907, -13.202], [-1.792, 5.18, -13.006], [-7.406, 6.437, -13.104], [-2.358, 1.726, -13.009], [-3.935, 3.765, -12.058], [-0.167, 3.401, -11.992], [-5.606, 8.684, -12.075], [2.336, 2.545, -11.793], [-10.34, 7.246, -11.651], [-6.335, 4.253, -11.047], [-7.631, 9.023, -10.397], [-3.897, 5.843, -10.588], [-0.056, 5.704, -10.518], [-0.146, 1.445, -10.482], [-7.782, 6.579, -10.321], [-9.772, 9.706, -9.118], [-2.016, 5.833, -9.111], [-5.845, 9.896, -9.028], [-2.007, 1.863, -9.05], [-5.786, 5.932, -8.97], [1.927, 3.836, -7.656], [-1.959, 3.867, -7.685], [-9.837, 7.869, -7.576], [-1.968, 7.811, -7.649], [-5.8, 7.914, -7.623], [-0.046, 0.005, -6.234], [-3.889, 7.846, -6.217], [-7.822, 7.852, -6.26], [-0.011, 3.909, -6.257], [-3.908, 3.913, -6.272], [0.0, 1.96, -4.852], [-7.841, 5.881, -4.852], [-7.841, 9.802, -4.852], [0.0, 5.881, -4.852], [-3.921, 5.881, -4.852], [-5.881, 9.802, -3.465], [-1.96, 5.881, -3.465], [-5.881, 5.881, -3.465], [1.96, 1.96, -3.465], [-1.96, 1.96, -3.465], [-9.802, 7.841, -2.079], [-5.881, 3.921, -2.079], [-5.881, 7.841, -2.079], [1.96, 3.921, -2.079], [-1.96, 3.921, -2.079], [-3.921, 7.841, -0.693], [0.0, 3.921, -0.693], [-3.921, 3.921, -0.693], [-7.841, 7.841, -0.693], [0.0, 0.0, -0.693], [-7.841, 5.881, 0.693], [0.0, 5.881, 0.693], [-3.921, 5.881, 0.693], [-7.841, 9.802, 0.693], [0.0, 1.96, 0.693], [-1.96, 5.881, 2.079], [1.96, 1.96, 2.079], [-1.96, 1.96, 2.079], [-5.881, 5.881, 2.079], [-5.881, 9.802, 2.079], [-5.881, 3.921, 3.465], [1.96, 3.921, 3.465], [-1.96, 3.921, 3.465], [-5.881, 7.841, 3.465], [-9.802, 7.841, 3.465], [0.0, 3.921, 4.852], [-7.841, 7.841, 4.852], [0.0, 0.0, 4.852], [-3.921, 3.921, 4.852], [-3.921, 7.841, 4.852], [0.006, 5.875, 6.236], [-7.792, 9.802, 6.176], [0.061, 1.952, 6.249], [-3.925, 5.895, 6.284], [-7.832, 5.877, 6.248], [-5.9, 9.778, 7.602], [-9.647, 9.839, 7.632], [-5.904, 5.917, 7.693], [-1.956, 1.95, 7.658], [-1.941, 5.92, 7.69], [-10.049, 7.786, 8.979], [-6.191, 7.9, 9.039], [-2.018, 3.962, 9.091], [-5.927, 3.99, 9.136], [0.251, 2.286, 9.337], [0.139, 5.643, 9.813], [2.322, 3.965, 10.267], [-4.233, 8.385, 10.404], [-3.952, 4.462, 10.679], [-8.816, 6.685, 10.726], [-7.857, 9.082, 11.156], [-5.876, 6.367, 11.482], [-1.552, 2.666, 11.748], [-11.069, 8.08, 11.661], [-2.505, 6.856, 11.73], [-0.482, 5.293, 12.492], [1.511, 3.154, 12.839], [-4.94, 9.428, 13.052], [-3.691, 4.142, 13.329], [-7.557, 10.227, 13.821], [-6.281, 4.876, 13.913], [-9.397, 8.358, 13.847], [-4.288, 6.812, 13.927], [1.116, 5.578, 14.309], [-0.942, 3.613, 14.309], [-0.227, 1.029, 14.895], [-6.875, 7.545, 14.803], [-1.68, 6.23, 15.048], [-9.822, 6.658, 16.264], [-4.687, 5.3, 16.406], [0.642, 3.99, 16.581], [-9.058, 9.813, 16.343], [-3.928, 8.472, 16.361], [-2.589, 3.324, 16.576], [-6.865, 7.542, 17.82], [-1.65, 6.252, 18.01], [-0.31, 1.038, 17.9], [-7.481, 10.173, 18.716], [-6.201, 4.941, 18.84], [-0.98, 3.646, 18.961], [-9.455, 8.212, 18.725], [-4.279, 6.87, 18.835], [0.988, 5.623, 18.947], [1.666, 2.996, 19.736], [-4.887, 9.501, 19.676], [-3.605, 4.287, 19.887], [-7.809, 8.533, 21.056], [-2.703, 7.254, 21.305], [-1.345, 2.078, 21.365], [-11.086, 7.898, 21.076], [-5.843, 6.494, 21.274], [-0.578, 5.244, 21.402], [-4.888, 9.491, 22.672], [-3.593, 4.271, 22.923], [1.646, 3.048, 22.733]]}, "structure_relaxed_in_r2scan": {"lattice_angstrom": [[3.921, 3.921, 0.0], [-11.762, 7.841, 0.0], [-0.546, -1.79, 39.012]], "species": ["Ga", "Ga", "Ga", "Ga", "Ga", "Ga", "Zr", "Zr", "Zr", "Si", "Ge", "Zr", "Zr", "Zr", "Zr", "Si", "Si", "Si", "Zr", "Zr", "Zr", "Si", "Ge", "Ge", "Ge", "Ge", "Si", "Si", "Si", "Si", "Si", "Ge", "Ge", "Ge", "Ge", "Ge", "Si", "Si", "Si", "Si", "Si", "Ge", "Ge", "Ge", "Ge", "Ge", "Si", "Si", "Si", "Si", "Si", "Ge", "Ge", "Ge", "Ge", "Ge", "Si", "Si", "Si", "Si", "Si", "Ge", "Ge", "Ge", "Ge", "Ge", "Si", "Si", "Si", "Si", "Si", "Ge", "Ge", "Ge", "Ge", "Ge", "Si", "Si", "Si", "Si", "Si", "Ge", "Ge", "Ge", "Ge", "Ge", "Si", "Si", "Si", "Si", "Si", "Ge", "Ge", "Ge", "Ge", "Zr", "Zr", "Ge", "Si", "Si", "Si", "Zr", "Zr", "Zr", "Zr", "Zr", "Si", "Zr", "Zr", "Zr", "Ga", "Ga", "Ga", "Ga", "Ga", "Ga", "Zr", "Zr", "Zr", "Zr", "Zr", "Zr", "Zr", "Zr", "Zr", "Zr", "Zr", "Zr", "Ga", "Ga", "Ga", "Ga", "Ga", "Ga", "Zr", "Zr", "Zr", "Zr", "Zr", "Zr", "Zr", "Zr", "Zr", "Zr", "Zr", "Zr"], "cartesian_positions_angstrom": [[-10.86, 8.074, -15.889], [-8.9, 10.045, -15.874], [-5.744, 6.738, -15.492], [-7.731, 4.772, -15.441], [-2.334, 3.492, -15.286], [-0.34, 5.454, -15.323], [-5.111, 4.108, -14.431], [0.381, 2.776, -14.581], [-6.438, 9.476, -14.557], [-0.633, -0.011, -13.94], [-9.197, 8.367, -13.868], [-4.221, 6.877, -13.198], [-1.824, 5.213, -12.95], [-7.448, 6.399, -13.12], [-2.429, 1.735, -12.979], [-3.982, 3.799, -12.023], [-0.21, 3.386, -11.997], [-5.658, 8.64, -12.065], [2.299, 2.526, -11.784], [-10.334, 7.178, -11.624], [-6.388, 4.287, -11.041], [-7.664, 9.049, -10.33], [-3.881, 5.817, -10.578], [-0.015, 5.616, -10.518], [-0.104, 1.415, -10.504], [-7.774, 6.615, -10.334], [-9.795, 9.752, -9.092], [-1.974, 5.808, -9.092], [-5.853, 9.901, -8.997], [-1.969, 1.831, -9.046], [-5.792, 5.935, -8.969], [1.945, 3.837, -7.615], [-1.952, 3.851, -7.678], [-9.83, 7.883, -7.575], [-1.948, 7.811, -7.659], [-5.794, 7.912, -7.615], [-0.026, 0.008, -6.216], [-3.872, 7.841, -6.219], [-7.82, 7.855, -6.253], [-0.009, 3.908, -6.244], [-3.9, 3.911, -6.266], [0.0, 1.96, -4.852], [-7.841, 5.881, -4.852], [-7.841, 9.802, -4.852], [0.0, 5.881, -4.852], [-3.921, 5.881, -4.852], [-5.881, 9.802, -3.465], [-1.96, 5.881, -3.465], [-5.881, 5.881, -3.465], [1.96, 1.96, -3.465], [-1.96, 1.96, -3.465], [-9.802, 7.841, -2.079], [-5.881, 3.921, -2.079], [-5.881, 7.841, -2.079], [1.96, 3.921, -2.079], [-1.96, 3.921, -2.079], [-3.921, 7.841, -0.693], [0.0, 3.921, -0.693], [-3.921, 3.921, -0.693], [-7.841, 7.841, -0.693], [0.0, 0.0, -0.693], [-7.841, 5.881, 0.693], [0.0, 5.881, 0.693], [-3.921, 5.881, 0.693], [-7.841, 9.802, 0.693], [0.0, 1.96, 0.693], [-1.96, 5.881, 2.079], [1.96, 1.96, 2.079], [-1.96, 1.96, 2.079], [-5.881, 5.881, 2.079], [-5.881, 9.802, 2.079], [-5.881, 3.921, 3.465], [1.96, 3.921, 3.465], [-1.96, 3.921, 3.465], [-5.881, 7.841, 3.465], [-9.802, 7.841, 3.465], [0.0, 3.921, 4.852], [-7.841, 7.841, 4.852], [0.0, 0.0, 4.852], [-3.921, 3.921, 4.852], [-3.921, 7.841, 4.852], [-0.015, 5.857, 6.225], [-7.8, 9.811, 6.194], [0.074, 1.962, 6.252], [-3.954, 5.897, 6.288], [-7.834, 5.872, 6.257], [-5.896, 9.816, 7.615], [-9.645, 9.917, 7.672], [-5.916, 5.91, 7.728], [-1.965, 1.944, 7.599], [-1.963, 5.914, 7.662], [-9.992, 7.821, 9.018], [-6.208, 7.918, 9.027], [-2.062, 3.937, 9.06], [-5.921, 3.976, 9.202], [0.165, 2.264, 9.332], [0.048, 5.667, 9.729], [2.262, 4.018, 10.184], [-4.274, 8.337, 10.452], [-3.903, 4.473, 10.735], [-8.806, 6.64, 10.732], [-7.745, 8.989, 11.231], [-5.876, 6.326, 11.511], [-1.605, 2.663, 11.741], [-11.111, 8.068, 11.618], [-2.457, 6.911, 11.765], [-0.441, 5.285, 12.441], [1.528, 3.138, 12.774], [-4.912, 9.431, 13.072], [-3.663, 4.189, 13.394], [-7.557, 10.222, 13.799], [-6.27, 4.876, 13.96], [-9.372, 8.36, 13.764], [-4.26, 6.83, 13.959], [1.122, 5.547, 14.292], [-0.9, 3.615, 14.288], [-0.193, 1.036, 14.816], [-6.866, 7.559, 14.758], [-1.654, 6.222, 15.038], [-9.81, 6.669, 16.182], [-4.661, 5.292, 16.385], [0.657, 3.992, 16.554], [-9.075, 9.844, 16.266], [-3.937, 8.5, 16.343], [-2.582, 3.331, 16.538], [-6.869, 7.554, 17.74], [-1.629, 6.258, 17.942], [-0.313, 1.06, 17.812], [-7.481, 10.194, 18.611], [-6.209, 4.954, 18.763], [-0.975, 3.651, 18.894], [-9.462, 8.223, 18.618], [-4.279, 6.883, 18.758], [1.001, 5.629, 18.883], [1.676, 2.998, 19.64], [-4.898, 9.518, 19.576], [-3.608, 4.303, 19.785], [-7.804, 8.535, 20.928], [-2.692, 7.252, 21.164], [-1.337, 2.075, 21.268], [-11.091, 7.921, 20.94], [-5.875, 6.53, 21.15], [-0.596, 5.278, 21.287], [-4.884, 9.491, 22.539], [-3.584, 4.293, 22.767], [1.631, 3.067, 22.593]]}}], "notes_on_the_results": {"notes": ["in all of its cells the two crystals have mixed, so the interface isn't abrupt: the barrier there is that of the mixed layer found, and not of the contact's own crystal and face, and the interface energy includes the heat of that reaction, as far as this thin cell and short search let it go", "the search could add or remove atoms at the chemical potentials given, as if from a reservoir, and the interface energy includes what that gained; had the two crystals been their only source, with pure elements left over, the same cells would give 0.17 J/m², or less if those elements reacted in turn"]}, "run_times": ["structure search with the learned potential PET-MAD, 3 runs (146 to 190 atoms): 517 to 1,235 s each on 16 vCPUs (AMD EPYC, Intel Xeon).", "r²SCAN relaxation in our DFT code, 2 runs (146 to 149 atoms): 192 to 785 s each on 16 vCPUs (AMD EPYC, Intel Xeon).", "r²SCAN single point in our DFT code (149 atoms): 694 s on 16 vCPUs (AMD EPYC).", "r²SCAN single point in our DFT code (146 atoms): 172 s on 16 vCPUs (Intel Xeon)."]}